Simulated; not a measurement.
{"formula": "K2AgIn3Se6", "space_group": "C2/c", "property": "Bader charges", "method": {"name": "r²SCAN+rVV10, with Bader's analysis of the density", "program": "our DFT code", "known_error": "In our tests on over 100 crystals, our DFT code's and VASP's mean charges of an element differed by 0.01 e in the median, and by about 0.3 e at most, in perchlorates, where our DFT code's match a calculation with all the electrons."}, "notes": ["Sites are numbered by element in the order of the structure's list, and are given only where an element's atoms differ by 0.05 e or more.", "A Bader charge is not an oxidation state: in a salt it's usually smaller, and in an alloy it also counts how the atoms share the space.", "Our own script averages the atoms' charges, and gives any maximum of the density on a bond between two like atoms of a non-metal or metalloid to those atoms.", "The remaining notes are on the crystal's structure and ground state.", "r²SCAN+rVV10 puts Cu's and Ag's filled d levels too high, so such a compound's gap is typically 0.6 to 1.1 eV too narrow, and can close."], "values": {"mean_charges_e": {"K": 0.83, "Ag": 0.29, "In": 1.14, "Se": -0.89}, "charges_of_unlike_sites_e": {"Se1": -0.98, "Se2": -0.85, "Se3": -0.84, "Se4": -0.86, "Se5": -0.98, "Se6": -0.84}, "mean_basin_volumes_Å3": {"K": 22.2, "Ag": 23.7, "In": 20.9, "Se": 37.7}}, "structure": {"cell": {"a": 11.674, "b": 11.668, "c": 21.268, "beta": 98.1}, "sites": [["K", "8f", 0.07, 0.1775, 0.0837], ["K", "8f", 0.1545, 0.4504, 0.4163], ["Ag", "4e", 0, 0.0628, 0.25], ["Ag", "4e", 0, 0.5667, 0.25], ["In", "8f", 0.0355, 0.1845, 0.8901], ["In", "8f", 0.2132, 0.4364, 0.6107], ["In", "8f", 0.247, 0.186, 0.75], ["Se", "8f", 0.046, 0.3345, 0.5375], ["Se", "8f", 0.0995, 0.4258, 0.1743], ["Se", "8f", 0.118, 0.0531, 0.6736], ["Se", "8f", 0.1396, 0.2018, 0.3262], ["Se", "8f", 0.1565, 0.0363, 0.9628], ["Se", "8f", 0.1563, 0.317, 0.8267]], "relaxed_in": "r²SCAN+rVV10", "starting_structure": "a calculated one from the Materials Project"}, "ground_state": {"method": "r²SCAN+rVV10", "program": "our DFT code", "energy_above_hull_meV_per_atom": 0, "magnetic_order": "none"}, "run_times": {"this_property": ["Our DFT code, r²SCAN+rVV10 single point with Bader charges (48 atoms, 36 k-points): 95 s on 16 vCPUs (Intel Xeon)."]}}